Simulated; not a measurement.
{"material": "amorphous As₁₈S₈₂", "family": "infrared chalcogenide glasses", "design": {"base": "S", "second": "As", "second_percent": 18, "third": null, "third_percent": 0, "fourth": null, "fourth_percent": 0}, "nominal_atomic_percent": {"As": 18.0, "S": 82.0}, "method": "One cell of this glass, which learned potentials quenched from the melt and DFT then relaxed. One cell's values scatter about the glass's. The melts were cooled under a load, which was chosen to bring six trial glasses near their measured densities. So fast a quench leaves more disorder than a real glass has, and the composition may really crystallise or unmix. VASP then calculated the cells in r²SCAN+rVV10 at one k-point, without spin. A cell counts as relaxed if no force is over 0.15 eV/Å. A learned potential proposes how the ions follow a strain or a field, and directions in which it slides are pinned. That can leave one cell's modulus a fifth too high. The moduli are Voigt's averages, an upper bound. Neighbours are counted within 0.4 Å of the sum of their covalent radii but not across four-membered rings, and their means are over the atoms. The mean bond length averages each kind of bond's median. The formation energy is from the elements' crystals and molecules, whose runs had their own cutoff and k-meshes, with no correction. The electrons' responses are plain r²SCAN's. The spectrum is of independent electrons on a finer mesh, with the empty bands raised by HSE06's shift. Tauc's line is fitted where α is 100,000 to 400,000 per cm. The index is at 1550 nm, from that spectrum alone. The index leaves out the defects' absorption, below the Tauc gap or under 0.25 eV in r²SCAN. A nearly gapless cell's index can be a fifth from the others'.", "check_against_measurements": {"summary": "Against measurements on chalcogenide films and glasses, this method's mean error, and its root-mean-square error in a change, were: density 3% low and 4% (32 cases, and 1 with no value); Young's modulus 14% low and 20% (32 cases); index 7% high and 11% (18 cases); dielectric constant κ 4% high and 24% (8 cases, and 2 with no value); Tauc gap 22% low and 29% (27 cases). Over amorphous materials of all sorts, they were 1% high and 2% for 50 bond lengths, and 1% high and 13% for 53 coordination numbers. Between like materials the Tauc gap did no better than predicting no change. There were too few cases to judge dielectric constant κ. No formation energy or thermal conductivity was compared.", "properties": {"density": {"bar": "met", "least_change_taken_as_resolved": "10%"}, "Young's modulus": {"bar": "missed, with an error in a change of 20%, against a bar of 13% and 44% for predicting no change", "least_change_taken_as_resolved": "22%"}, "refractive index": {"bar": "missed, with an error in a change of 11%, against a bar of 3.5% and 22% for predicting no change", "least_change_taken_as_resolved": "13%"}, "mean bond length": {"bar": "missed, with an error in a change of 2.7% among films, against a bar of 2% and 22% for predicting no change", "least_change_taken_as_resolved": "4%"}, "mean coordination number": {"bar": "missed, with an error in a change of 13% (15% among films), against a bar of 10% and 69% for predicting no change", "least_change_taken_as_resolved": "17%"}}, "failed": {"Tauc gap, between like materials": "an error in a change of 29%, against a bar of 9% and 24% for predicting no change"}}, "atoms_in_the_cell": {"As": 18, "S": 82}, "density_g_per_cm3": 2.464, "youngs_modulus_gpa": 10.608, "mean_coordination": 2.18, "mean_bond_length_angstrom": 2.167, "formation_energy_ev_per_atom": 0.019, "bulk_modulus_gpa": 7.985, "shear_modulus_gpa": 4.148, "failures": [], "structure_from_the_learned_potential": {"cubic_cell_side_angstrom": 13.812, "positions_angstrom": {"As": [[8.109, 2.336, 1.381], [11.427, 0.566, 2.22], [3.798, 4.98, 7.788], [9.154, 4.305, 6.269], [1.198, 4.603, 3.067], [9.526, 11.293, 10.562], [6.16, 13.499, 2.227], [7.208, 3.93, 11.317], [5.611, 0.333, 5.641], [6.371, 11.21, 4.484], [13.511, 12.631, 13.739], [4.578, 8.907, 13.011], [6.994, 1.463, 8.76], [5.181, 4.36, 1.315], [12.305, 11.542, 6.015], [10.649, 5.825, 4.091], [0.777, 4.061, 8.027], [3.385, 9.239, 5.925]], "S": [[4.302, 4.724, 4.497], [11.996, 9.044, 9.805], [10.804, 0.215, 4.385], [8.959, 4.444, 9.953], [12.808, 6.49, 1.484], [10.133, 1.137, 7.667], [1.73, 3.27, 0.023], [6.086, 8.49, 7.744], [0.716, 4.02, 10.333], [13.101, 8.388, 6.614], [7.434, 12.773, 5.733], [12.062, 5.965, 9.591], [11.287, 5.52, 0.496], [5.931, 1.42, 3.639], [2.058, 13.38, 6.342], [10.08, 12.787, 13.369], [0.514, 2.946, 1.642], [2.865, 8.714, 10.08], [2.717, 6.776, 10.727], [13.535, 3.915, 4.69], [10.941, 12.139, 8.991], [8.021, 9.975, 13.203], [8.625, 4.769, 4.116], [6.466, 1.067, 0.428], [2.647, 0.978, 11.065], [2.086, 11.949, 9.406], [7.553, 9.283, 4.844], [12.569, 10.593, 13.309], [11.719, 3.775, 3.799], [4.509, 5.629, 13.37], [1.829, 6.022, 7.486], [5.933, 7.074, 12.968], [9.944, 6.833, 13.533], [11.395, 9.456, 6.351], [7.495, 11.042, 9.544], [0.464, 9.705, 12.609], [1.577, 11.664, 7.432], [4.998, 7.598, 6.308], [4.262, 9.655, 2.513], [4.635, 9.487, 10.811], [0.655, 0.771, 10.745], [6.102, 10.556, 13.582], [11.866, 2.285, 7.299], [5.734, 2.944, 9.919], [8.785, 7.502, 1.33], [13.421, 1.067, 7.584], [10.699, 5.963, 6.346], [9.924, 9.126, 9.956], [13.522, 7.626, 4.72], [4.241, 5.68, 9.974], [10.602, 0.309, 9.459], [3.861, 13.075, 2.475], [12.504, 4.297, 10.616], [0.468, 12.482, 10.489], [1.259, 8.588, 0.32], [7.936, 8.968, 6.793], [5.483, 13.561, 8.947], [8.311, 1.98, 11.787], [0.334, 0.369, 5.664], [13.001, 12.781, 2.124], [3.406, 2.116, 0.164], [13.151, 9.319, 3.543], [4.64, 11.067, 5.968], [8.272, 6.072, 8.917], [0.195, 10.819, 4.569], [12.657, 7.527, 10.936], [9.496, 2.489, 13.352], [2.724, 2.955, 8.016], [11.743, 0.03, 12.869], [10.614, 11.985, 4.59], [6.34, 12.506, 10.453], [4.71, 5.936, 2.887], [2.924, 3.334, 3.866], [0.641, 6.646, 0.207], [3.0, 0.333, 12.978], [2.907, 8.76, 3.739], [9.565, 13.25, 1.545], [8.991, 9.522, 1.165], [7.378, 4.471, 0.922], [7.351, 5.325, 7.258], [6.395, 2.19, 6.694], [3.399, 11.31, 1.578]]}}, "structure_relaxed_by_dft": {"cubic_cell_side_angstrom": 13.891, "positions_angstrom": {"As": [[8.054, 2.342, 1.399], [11.441, 0.575, 2.247], [3.945, 5.028, 7.78], [9.214, 4.336, 6.135], [1.083, 4.675, 3.135], [9.576, 11.458, 10.589], [6.17, 13.564, 2.26], [7.356, 3.942, 11.261], [5.691, 0.28, 5.678], [6.409, 11.098, 4.422], [13.487, 12.686, 13.8], [4.596, 8.984, 13.17], [7.098, 1.337, 8.786], [5.166, 4.465, 1.35], [12.38, 11.578, 6.02], [10.721, 5.898, 4.043], [0.908, 4.104, 8.071], [3.441, 9.229, 5.984]], "S": [[4.239, 4.826, 4.504], [12.106, 9.246, 9.918], [10.877, 0.223, 4.438], [9.138, 4.361, 9.906], [12.786, 6.645, 1.499], [10.251, 1.254, 7.766], [1.659, 3.401, 0.057], [6.065, 8.372, 7.874], [0.717, 4.066, 10.355], [13.067, 8.497, 6.774], [7.474, 12.748, 5.574], [12.232, 6.101, 9.486], [11.402, 5.513, 0.527], [5.856, 1.4, 3.67], [2.139, 13.494, 6.48], [10.097, 12.851, 13.478], [0.382, 3.097, 1.624], [2.846, 8.705, 10.334], [2.932, 6.698, 10.806], [13.52, 3.875, 4.731], [10.872, 12.186, 8.852], [8.051, 10.051, 13.276], [8.652, 4.951, 4.01], [6.422, 1.081, 0.449], [2.701, 0.835, 11.229], [1.987, 11.904, 9.452], [7.69, 9.255, 5.074], [12.516, 10.66, 13.431], [11.713, 3.781, 3.815], [4.468, 5.704, 13.456], [1.973, 6.08, 7.555], [5.905, 7.119, 13.067], [10.018, 6.715, 13.504], [11.361, 9.545, 6.399], [7.444, 11.051, 9.851], [0.352, 9.794, 12.716], [1.617, 11.704, 7.45], [5.126, 7.624, 6.304], [4.254, 9.601, 2.57], [4.613, 9.542, 10.956], [0.745, 0.767, 10.737], [6.146, 10.596, 13.794], [12.017, 2.34, 7.273], [5.888, 2.904, 9.884], [8.811, 7.42, 1.144], [13.584, 1.153, 7.499], [10.733, 6.024, 6.297], [10.008, 9.269, 10.193], [13.554, 7.677, 4.916], [4.524, 5.872, 9.887], [10.823, 0.281, 9.445], [3.896, 13.043, 2.519], [12.568, 4.417, 10.511], [0.36, 12.584, 10.443], [1.177, 8.715, 0.366], [7.894, 9.309, 7.028], [5.537, 13.569, 8.955], [8.359, 1.977, 11.896], [0.453, 0.315, 5.656], [13.125, 12.995, 2.148], [3.298, 2.181, 0.242], [13.219, 9.302, 3.642], [4.687, 11.061, 5.94], [8.553, 6.024, 8.867], [0.196, 10.846, 4.598], [12.752, 7.641, 10.9], [9.507, 2.492, 13.481], [2.872, 3.016, 8.155], [11.74, 0.062, 12.996], [10.679, 12.077, 4.623], [6.308, 12.608, 10.58], [4.875, 6.04, 2.941], [2.88, 3.453, 3.821], [0.578, 6.784, 0.249], [2.863, 0.38, 13.235], [2.872, 8.779, 3.812], [9.603, 13.262, 1.603], [9.069, 9.445, 1.071], [7.329, 4.444, 0.798], [7.492, 5.351, 7.258], [6.632, 2.076, 6.672], [3.424, 11.264, 1.628]]}}, "run_times": ["melt and quench on a learned NEP in LAMMPS, and an anneal on PET-MAD-S 1.6, 6 runs (100 atoms): 1,095 to 1,455 s each on 4 vCPUs (AMD EPYC).", "r²SCAN+rVV10 relaxation in VASP, 6 runs (100 atoms): 422 to 1,596 s each on 16 vCPUs (AMD EPYC, Intel Xeon).", "r²SCAN response to a field in VASP, with no result: 66 s on 16 vCPUs (Intel Xeon).", "r²SCAN+rVV10 elastic constants in VASP, 6 runs (100 atoms): 971 to 1,699 s each on 16 vCPUs (AMD EPYC, Intel Xeon).", "HSE06 levels in VASP, 4 runs (100 atoms): 150 to 1,166 s each on 16 vCPUs (AMD EPYC, Intel Xeon).", "r²SCAN optical spectrum in VASP, 4 runs (100 atoms): 432 to 711 s each on 16 vCPUs (AMD EPYC).", "r²SCAN response to a field in VASP, 3 runs (100 atoms): 1,943 to 4,174 s each on 16 vCPUs (AMD EPYC, Intel Xeon).", "r²SCAN+rVV10 force constants in VASP, 2 runs (100 atoms): 482 to 685 s each on 16 vCPUs (AMD EPYC, Intel Xeon)."]}